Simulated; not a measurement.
{"formula": "NdRu2Ge2", "space_group": "I4/mmm", "property": "surface energy and work function", "of": {"face": "(0 0 1)", "terminations": ["Nd, with Ge at 1.34 Å beneath it as cut", "Ge, with 2 Ru at 1.16 Å beneath it as cut"]}, "method": {"name": "r²SCAN on a slab", "program": "our DFT code", "known_error": "In our r²SCAN tests, work functions were 0.2 eV too low on average and up to 0.7 (37 faces of 16 crystals), and five elements' mean surface energies within 21% of measurement; compounds' are untested."}, "notes": ["The surface stress is rough: in our test on one face of a metal, it went from 0.8 to 1.9 N/m with the mesh and the thickness.", "The cut breaks 21.9 Nd–Ge (3.31 Å), 21.9 Nd–Ru (3.29 Å) and 5.5 Ge–Ge (2.68 Å) bonds per nm², for the two new faces together.", "The slab's two sides differ, so its energy and stress are their means, and any pair of numbers is in the order of the terminations.", "The slab is bare and stoichiometric. A learned potential (PET-OMat) chose its cut and starting positions, from which r²SCAN relaxed it, with its middle held. A reconstruction may have been missed, and no other thickness was tried.", "The remaining notes are on the crystal's structure and ground state.", "Nd is calculated as trivalent, with its 4f electrons held in the core, so their moment and levels are left out. Its PAW file is pslibrary's, regenerated with an added f projector that was set by agreement with VASP."], "values": {"mean_surface_energy_J_per_m2": 1.35, "work_function_eV": [2.17, 4.95], "mean_tensile_surface_stress_averaged_over_directions_N_per_m": 0.2, "outer_atoms_move_out_from_slab_middle_A": [{"Nd": -0.38}, {"Ge": -0.1}]}, "structure": {"cell": {"a": 4.275, "c": 10.003}, "sites": [["Nd", "2a", 0, 0, 0], ["Ru", "4d", 0, 0.5, 0.25], ["Ge", "4e", 0, 0, 0.366]], "relaxed_in": "r²SCAN", "starting_structure": "a calculated one from the Materials Project", "slab": {"atoms": 15, "thickness_A": 15.0, "surface_cell": {"a": 4.27, "b": 4.27, "gamma": 90.0}}}, "ground_state": {"method": "r²SCAN", "program": "our DFT code", "energy_above_hull_meV_per_atom": 0, "magnetic_order_without_4f_moments": "none"}, "notes_on_the_results": {"notes": ["Another cut of this face gives 1.25 J/m²."]}, "run_times": {"this_property": ["The learned potential PET-OMat, first guess at the structure, which DFT may not use (5 atoms): 10 s on 4 vCPUs (AMD EPYC).", "The learned potential PET-OMat, screening and relaxations of candidate slabs, 3 runs (at most 112 atoms): from 47 s (1 face) to 3.0 min (12 faces) on 16 vCPUs (AMD EPYC), summing to 4.7 min.", "Our DFT code, r²SCAN relaxation in a fixed cell, 5 runs (cell with vacuum): from 20 s (15 atoms, 81 k-points, 5 steps) to 71 s (40 atoms, 36 k-points, 5 steps) on 16 vCPUs (AMD EPYC), summing to 3.7 min.", "Our DFT code, r²SCAN single point, 4 runs: from 22 s (5 atoms, 13×13×13 k-mesh) to 97 s (5 atoms, 2,275 k-points) on 4 vCPUs (AMD EPYC), summing to 3.9 min.", "Our DFT code, r²SCAN single point, 6 runs: from 14 s (10 atoms, 1,105 k-points) to 1.9 min (30 atoms, 91 k-points, cell with vacuum) on 16 vCPUs (AMD EPYC), summing to 5.0 min.", "Together these used 3.8 vCPU-hours.", "These runs were for 5 cuts of its faces together."]}}